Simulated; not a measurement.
{"title": "Selective deposition: MoCl₅ [molybdenum pentachloride] on a layer of the inhibitor Si(nPr)(OMe)₃ [trimethoxy(propyl)silane] on bare Ru(0001)", "layer": {"each_molecule_binds_by": "Si(nPr)(OMe)₃ → SiC₆H₁₅O₃* + ½ H₂", "molecules_in_the_full_cell": 3, "molecules_per_nm2": 1.9, "note": "The layer is taken as given here, whether or not it would form and last at a process's temperature."}, "notation": "A star marks what is bound to the surface, and an inhibitor's group is written as its formula in square brackets.", "series": [{"series": "Selective deposition: MoCl₅ [molybdenum pentachloride] on a layer of Si(nPr)(OMe)₃ [trimethoxy(propyl)silane] on each surface", "what_changes": "the surface"}, {"series": "Selective deposition: each precursor on a layer of Si(nPr)(OMe)₃ [trimethoxy(propyl)silane] on bare Ru(0001)", "what_changes": "the precursor"}, {"series": "Selective deposition: MoCl₅ [molybdenum pentachloride] on a layer of each inhibitor on bare Ru(0001)", "what_changes": "the inhibitor"}], "method": {"slab": "The slab was cut from the bulk crystal, with 4 atomic layers. The lowest 2 are held at the bulk's places. Its pattern was then repeated in a wider cell. Learned potentials proposed the layer's packing. For this record DFT relaxed all but the 50 held atoms of the slab's 175 (Ru₁₀₀Si₃C₁₈H₄₅O₉), in a periodic cell of 13.49 by 13.49 Å at 120° (1.57 nm²) that is 27.5 Å high. Those atoms and that height are the full layer's.", "dft": "Plane-wave PAW DFT, with a cutoff of 540 eV (around which the plane waves fade out), a 2×2 mesh of k-points shifted from Γ by 0.5 and 0.5 of a step, Gaussian smearing of 0.2 eV and a dipole correction. Each gas is one molecule in a box, at the same cutoff. Structures were converged on r²SCAN+rVV10's own forces, to 0.05 eV/Å, or at worst 0.1, unless a doubt says otherwise, by our optimiser, in which a learned potential only chooses the next point. Each energy is then a single point with a search for lower electronic states, magnetic ones included. The values in optB88-vdW and rev-vdW-DF2 are such single points on r²SCAN+rVV10's structures, and not those methods' own minima or saddles.", "search": "The structures were proposed by the potential PET-MAD (PET-MAD-S 1.6, learned from r²SCAN without spin), with D3(BJ) added. For binding, the whole precursor was dropped on the layer from up to 32 starts, and the lowest were briefly annealed with the layer. A reaction's own start counts as bound too, unless the potential's way in to it has a hump that would hinder it. A lower start behind such a hump is noted, or listed as a reaction if it binds by over 1.8 eV. Each search's energies count from the lowest, in DFT, of a few forms of the layer alone, among them any lower one that it had itself made. These reactions were searched, unless a note says otherwise: the sort that is fastest on the clean face and up to two others, at the roomiest places that the layer leaves, and the likeliest of a few sorts of attack on the inhibitor. For each, the precursor was lowered into the layer from up to 32 starts, held with its bonds half made, and annealed. The lowest structures were climbed to saddles, or scanned along those bonds. Where the top was low, the precursor was also drawn back out by stages, to look for a higher point on its way in. DFT then converged the best path's top and its products, but didn't follow the path between them. A saddle has a negative curvature in DFT along the reacting bonds, and may have soft unstable motions besides. Where none was reached, the top is a structure that springs held, without the springs' energy, which can lie above or below the true saddle. Where the way in has a top too, the values are for the one whose free energy at 500 K is estimated to be higher, and each rate takes whichever is higher by its own method and temperature. A second learned potential also annealed some of the best structures, and its structure is used where DFT found that clearly lower. A lower pose or path, or another reaction altogether, may exist.", "states": "All of these are r²SCAN+rVV10's, unless a key names another method. An atom's number is its place in the cell, and a bonded neighbour is any atom within about 1.3 times the sum of the covalent radii, which at a saddle can be a mere contact. Energies count from the surface before the step, with any arriving gas far away. Atoms' moments are Hirshfeld's. The dipole is the whole cell's, and is positive where its positive end is on top. The room above a site is the mean distance to the inhibitors' nearest heavy atom from points 1.5, 3 and 4.5 Å above it, each counted up to 6 Å. Positions are those of the precursor and the atoms that hold it, with the vacuum along +z.", "rates": "Rates are by transition-state theory, from each named method's energies on r²SCAN+rVV10's structures, with a value for each temperature. The spread is the range of the methods' logarithms. rev-vdW-DF2 and optB88-vdW are close kin, so their agreement shows little. Gases are ideal, with their translation, rigid rotation, symmetry number and spin. Vibrations from the clean face are r²SCAN+rVV10's harmonic ones for the same sort of state without the inhibitor, so they leave out any entropy that crowding takes. Estimated vibrations come from a rule of ours, which turns a gas's rigid motions into soft vibrations and is fitted to calculated ones, so their prefactors are only typical ones. On 919 calculated states, most of them outside that fit, it misses the free energy's thermal part by 12% on average (about 13-fold in a rate at 280 °C), and by far more with bulky ligands, so it's shifted to match a like calculated state where there is one. Every site is taken to cover 0.2 nm², to match the calculated one, to ignore its neighbours and to trap each molecule that strikes it while it's empty. Desorption follows from that by detailed balance. “At once” marks a constant over kT/h, about 10¹³ s⁻¹, where this theory fails and no spread is given. A reaction's rate is how fast an unreacted site is converted for good, if that were its only reaction. A product can fall back until its by-product leaves, or until a further step uses it up, which is assumed to take a second. Only the time that a site spends unreacted is counted, so a rate can exceed that step's. The rate includes the wait for a molecule, so it can't exceed the collisions, and methods that all reach that limit may still differ on the barrier. Tunnelling, other conformers and a weakly bound molecule's free gliding are left out, so the spread isn't the whole error. These are single steps on an ideal face, and not rates of growth."}, "known_errors": ["This method's transition states missed our check against measurements: r²SCAN+rVV10 put 18 of 19, mostly of small molecules on silicon and metals, lower against the gas than experiments do, and was off by 0.38 eV on average (76% of their mean size, or 3.7 decades in a rate at 250 °C), and rev-vdW-DF2 by 0.30 eV (59%). A second check judged r²SCAN+rVV10's mean errors by pass marks that we fixed beforehand. Its measurements are mostly of small molecules, and its desorptions mostly of weakly bound ones, near 200 K. The 55 free-energy barriers to desorption from metals were 22% off, mostly too high, which passes, but is no better than guessing one value for all (rev-vdW-DF2 was 30% off, mostly too low, and misses). Without Au and Ag r²SCAN+rVV10's error is 32%, which would miss. The 31 on bare oxides and graphite were 18% off, which passes (rev-vdW-DF2 was 29% off, and misses). The 20 prefactors of desorption were 1.5 decades off, mostly too high, which only just passes, but is no better than guessing one value for all. The 16 free-energy barriers to a first reaction on metals were 26% off, mostly too low, which misses (rev-vdW-DF2 was 26% off, mostly too low, and misses). The 14 free-energy barriers to a layer's decomposition on metals were 51% off, mostly too high, which misses, and is no better than guessing one value for all (rev-vdW-DF2 was 50% off, and misses). The worst was four times too high, in a perfect layer that left its fragments no free site, and 3 more layers gave no value. The 10 chances that a precursor reacts at a collision were 4.2 decades off, too high in 8, which misses, and is no better than guessing one value for all (rev-vdW-DF2 was 4.0 decades off, too high in 8, and misses). About half of those references are our estimates from the dose that saturates a face, whereas the calculation is for its best site. The 12 chances that H₂ or CH₄ reacts at a collision with a metal were 1.6 decades off, too high in 12, which passes (rev-vdW-DF2 was 1.0 decades off, too high in 10, and passes). The 43 full layers' densities were 27% off, which misses. On metals the outcome was right for 42 of 43 molecules that react on heating, and 18 of 27 that leave whole, which misses. Another 5 of its slowest cases hadn't ended. No rate was checked for a precursor of Mo, Ru or Hf, on a native oxide, or for any precursor on a layer.", "The layer is one packing in a small periodic cell, on an ideal slab, and a missing molecule repeats in every cell. A real layer has a range of gaps, and boundaries and dirt, and can spread aside to make room. A co-reactant can also change it, as by hydrolysing a silane's remaining ligands. So these numbers don't say whether a real film grows. No barrier in a layer has been checked against a measurement.", "Forty cases on layers were searched again, from another seed and with twice the effort. In r²SCAN+rVV10, 76 bound states moved by 0.06 eV on average (5% of the binding), and three were lower by 0.2 to 0.9 eV. 126 reactions' tops moved by 0.15 eV (13% of their mean distance from the gas's level): 12 were lower by 0.2 to 1.3 eV, and 14 higher by 0.2 to 1.0. So the fastest rate at 250 °C moved over a hundredfold on 17 of 75 faces. Both searches share their potentials and their rules for sites, and can miss the same path.", "Outside the rates, energies are electronic ones, extrapolated to no smearing, with no zero-point, thermal or entropy terms and no spin–orbit coupling. They hold for this slab and coverage, and the slab's size wasn't varied for this case.", "These are calculated steps on ideal slabs, and no forecast of whether or where a film grows, even where the methods agree. A rule that we built on such steps called 22 of 50 published cases of selective deposition rightly (44%), where always saying “no selectivity” gets 25."], "on_the_full_layer": {"the_layer_alone": {"room_above_the_roomiest_site_Å": 2.7, "work_function_eV": 2.79, "dipole_e_Å": 2.05}, "binding": {"doubts": ["Some of these results are doubtful; see the notes after them."], "value": {"quantity": "adsorption energy of the whole precursor, which is negative where it binds", "eV": {"r²SCAN+rVV10": -4.59, "optB88-vdW": -3.71, "rev-vdW-DF2": -3.72}, "agreement": "The slab's 3 methods with dispersion agree on the sign, and span 0.88 eV, or 19% of r²SCAN+rVV10's value."}, "held_by": "bonding of its Mo to the face's Ru and bonding of its Cl to the face's Ru", "shortest_distances_Å": {"its Cl to the face's Ru": 2.43, "its Mo to the face's Ru": 2.4}, "height_of_its_Mo_above_the_undisturbed_layer's_highest_heavy_atom_Å": -3.3, "bader_charge_of_the_bound_molecule_e": -1.46, "notes": ["In optB88-vdW the atoms' moments differ much from r²SCAN+rVV10's in the bound precursor.", "In rev-vdW-DF2 the atoms' moments differ much from r²SCAN+rVV10's in the bound precursor."], "notes_on_the_results": {"doubts": ["The search moved inhibitors by up to 4.8 Å across the face, and the energies include that. No barrier to those moves was calculated, so the layer may block more than this shows."]}}, "reactions": [{"sort": "scission of its Mo–Cl bond", "equation": "MoCl₅ → MoCl₄* + Cl*", "outcome": "DFT converged a saddle.", "doubts": ["Some of these results are doubtful; see the notes after them."], "values": [{"quantity": "energy of the saddle, from the layer and the gas apart", "eV": {"r²SCAN+rVV10": -4.48, "optB88-vdW": -3.69, "rev-vdW-DF2": -3.61}, "agreement": "The slab's 3 methods with dispersion agree on the sign, and span 0.87 eV, or 19% of r²SCAN+rVV10's value."}, {"quantity": "barrier, from the bound precursor to the saddle", "eV": {"r²SCAN+rVV10": 0.12, "optB88-vdW": 0.02, "rev-vdW-DF2": 0.11}, "agreement": "The slab's 3 methods with dispersion span 0.10 eV, or 83% of r²SCAN+rVV10's value."}, {"quantity": "that top less the same reaction's on the clean face, each from its own reactants apart, in its own cell and at its own best site, which needn't be the same one", "eV": {"r²SCAN+rVV10": 1.34, "optB88-vdW": 1.26, "rev-vdW-DF2": 1.47}, "agreement": "The slab's 3 methods with dispersion agree on the sign, and span 0.21 eV, or 16% of r²SCAN+rVV10's value."}, {"quantity": "reaction energy with all the products on the surface, from the layer and the gas apart", "eV": {"r²SCAN+rVV10": -4.68, "optB88-vdW": -3.71, "rev-vdW-DF2": -3.71}, "agreement": "The slab's 3 methods with dispersion agree on the sign, and span 0.97 eV, or 21% of r²SCAN+rVV10's value."}], "states": [{"state": "the reaction's top", "energy_eV": -4.48, "lengths_Å": {"Mo176–Cl177": 2.88, "Cl177–Ru81": 2.45}, "height_of_its_Mo_above_the_undisturbed_layer's_highest_heavy_atom_Å": -3.2, "bonded_neighbours_Å": {"Ru81": "Cl177 2.45, 9 Ru at 2.54 to 2.76", "Mo176": "Ru85 2.24, Ru80 3.25, Cl181 2.35, Cl179 2.37, Cl180 2.41, Cl178 2.59, Cl177 2.88", "Cl177": "Ru81 2.45, Ru90 2.54, Mo176 2.88"}, "bader_charges_e": {"Ru81": 0.13, "Mo176": 1.46, "Cl177": -0.54}, "moments_muB": {"cell": 0.97, "Ru81": 0.0, "Mo176": 1.09, "Cl177": 0.01}, "work_function_eV": 3.58, "dipole_e_Å": 1.33}, {"state": "the products on the surface", "energy_eV": -4.68, "lengths_Å": {"Mo176–Cl177": 3.71, "Cl177–Ru81": 2.47}, "height_of_its_Mo_above_the_undisturbed_layer's_highest_heavy_atom_Å": -3.2, "bonded_neighbours_Å": {"Ru81": "Cl177 2.47, 9 Ru at 2.54 to 2.75", "Mo176": "Ru85 2.22, Ru80 3.18, Ru84 3.22, Cl181 2.33, Cl180 2.34, Cl179 2.41, Cl178 2.50", "Cl177": "Ru86 2.45, Ru81 2.47, Ru90 2.55"}, "bader_charges_e": {"Ru81": 0.13, "Mo176": 1.42, "Cl177": -0.52}, "moments_muB": {"cell": 0.79, "Ru81": -0.01, "Mo176": 1.0, "Cl177": 0.0}, "work_function_eV": 3.35, "dipole_e_Å": 1.52}], "positions_Å": {"the reaction's top": "Ru76 12.12 0.76 12.34; Ru80 14.88 0.76 12.35; Ru81 10.80 3.13 12.26; Ru84 16.20 3.14 12.28; Ru85 13.49 3.15 12.37; Ru89 14.85 5.44 12.28; Ru90 12.14 5.41 12.25; Mo176 13.72 2.82 14.58; Cl177 11.26 4.30 14.36; Cl178 15.76 4.42 14.47; Cl179 12.09 1.11 14.75; Cl180 13.34 3.60 16.84; Cl181 15.25 1.06 14.81"}, "notes_on_the_results": {"doubts": ["Its saddle wasn't followed down to the reactants and the products.", "The search moved inhibitors by up to 4.5 Å across the face, and the energies include that. No barrier to those moves was calculated, so the layer may block more than this shows."]}}], "not_searched": ["No further reaction was searched, since in the learned potential the precursor reacts freely with the face itself."], "note_on_the_rates": "The bound precursor hardly leaves at these temperatures, so its metal is taken up however slowly it then reacts.", "rates": {"celsius": [250, 400, 550], "gas_pressure_Pa": 10, "log10_collisions_with_a_site_per_second": [4.1, 4.1, 4.0], "the_whole_molecule": {"vibrations": "estimated", "entropy_of_adsorption_J_per_mol_K_at_400_C_and_1_bar": -206, "desorption": {"log10_prefactor_per_second_at_400_C": 18.6, "arrhenius_activation_energy_eV_at_400_C": {"r²SCAN+rVV10": 4.51, "rev-vdW-DF2": 3.64, "optB88-vdW": 3.63}, "log10_rate_constant_per_second": {"r²SCAN+rVV10": [-24.9, -15.2, -9.0], "rev-vdW-DF2": [-16.5, -8.6, -3.7], "optB88-vdW": [-16.4, -8.6, -3.6], "spread": [8.5, 6.6, 5.4]}}, "log10_share_of_sites_taken_if_it_did_not_react": {"r²SCAN+rVV10": [0.0, 0.0, 0.0], "rev-vdW-DF2": [0.0, 0.0, 0.0], "optB88-vdW": [0.0, 0.0, 0.0], "spread": [0.0, 0.0, 0.0]}}, "reactions": [{"equation": "MoCl₅ → MoCl₄* + Cl*", "note": "By r²SCAN+rVV10 at 250 °C its product mostly falls back, so its rate rests on the assumed further step, and would be higher if that is quicker.", "vibrations": "from the clean face and estimated", "over_its_transition_state_from_the_bound_molecule": {"log10_prefactor_per_second_at_400_C": 13.2, "arrhenius_activation_energy_eV_at_400_C": {"r²SCAN+rVV10": 0.17, "rev-vdW-DF2": 0.17, "optB88-vdW": 0.08}, "log10_rate_constant_per_second": {"r²SCAN+rVV10": [11.5, 11.9, 12.1], "rev-vdW-DF2": [11.6, 11.9, 12.2], "optB88-vdW": [12.5, 12.6, 12.7], "spread": [1.0, 0.7, 0.6]}}, "log10_reverse_rate_constant_per_second": {"r²SCAN+rVV10": [10.6, 11.1, 11.3], "rev-vdW-DF2": [11.6, 11.8, 11.9], "optB88-vdW": [12.5, 12.5, 12.5], "spread": [1.9, 1.4, 1.2]}, "log10_rate_of_first_reaching_its_product_per_site_per_second": {"r²SCAN+rVV10": [4.1, 4.1, 4.0], "rev-vdW-DF2": [4.1, 4.1, 4.0], "optB88-vdW": [4.1, 4.1, 4.0], "spread": [0.0, 0.0, 0.0]}, "log10_rate_per_site_per_second": {"r²SCAN+rVV10": [0.9, 0.8, 0.8], "rev-vdW-DF2": [0.0, 0.1, 0.2], "optB88-vdW": [0.0, 0.1, 0.2], "spread": [0.9, 0.7, 0.6]}}]}}, "on_the_layer_with_one_molecule_missing": {"the_layer_alone": {"room_above_the_roomiest_site_Å": 4.0, "work_function_eV": 3.21, "dipole_e_Å": 1.7}, "binding": {"value": {"quantity": "adsorption energy of the whole precursor, which is negative where it binds", "eV": {"r²SCAN+rVV10": -6.24, "optB88-vdW": -5.41, "rev-vdW-DF2": -5.45}, "agreement": "The slab's 3 methods with dispersion agree on the sign, and span 0.83 eV, or 13% of r²SCAN+rVV10's value."}, "held_by": "bonding of its Mo to the face's Ru and bonding of its Cl to the face's Ru", "shortest_distances_Å": {"its Cl to the face's Ru": 2.4, "its Mo to the face's Ru": 2.48}, "height_of_its_Mo_above_the_undisturbed_layer's_highest_heavy_atom_Å": -3.1, "bader_charge_of_the_bound_molecule_e": -1.36}, "reactions": [{"sort": "scission of its Mo–Cl bond", "equation": "MoCl₅ → MoCl₄* + Cl*, where the product has changes beyond this equation (1 more Cl parted from the Mo)", "outcome": "DFT converged a saddle, which in the learned potential leads from the whole precursor to the products. On the way in between the inhibitors, the potential found no hump that lay above both its own top of the reaction and a level 1.1 eV under the gas.", "doubts": ["Some of these results are doubtful; see the notes after them."], "values": [{"quantity": "energy of the saddle, from the layer and the gas apart", "eV": {"r²SCAN+rVV10": -6.06, "optB88-vdW": -5.28, "rev-vdW-DF2": -5.28}, "agreement": "The slab's 3 methods with dispersion agree on the sign, and span 0.78 eV, or 13% of r²SCAN+rVV10's value."}, {"quantity": "barrier, from the bound precursor to the saddle", "eV": {"r²SCAN+rVV10": 0.18, "optB88-vdW": 0.13, "rev-vdW-DF2": 0.17}, "agreement": "The slab's 3 methods with dispersion span 0.05 eV, or 28% of r²SCAN+rVV10's value."}, {"quantity": "that top less the same reaction's on the clean face, each from its own reactants apart, in its own cell and at its own best site, which needn't be the same one", "eV": {"r²SCAN+rVV10": -0.24, "optB88-vdW": -0.32, "rev-vdW-DF2": -0.2}, "agreement": "The slab's 3 methods with dispersion agree on the sign, and span 0.12 eV, or 50% of r²SCAN+rVV10's value."}, {"quantity": "reaction energy with all the products on the surface, from the layer and the gas apart", "eV": {"r²SCAN+rVV10": -6.7, "optB88-vdW": -5.89, "rev-vdW-DF2": -5.95}, "agreement": "The slab's 3 methods with dispersion agree on the sign, and span 0.81 eV, or 12% of r²SCAN+rVV10's value."}], "states": [{"state": "the reaction's top", "energy_eV": -6.06, "lengths_Å": {"Mo151–Cl152": 3.0, "Cl152–Ru100": 2.42}, "height_of_its_Mo_above_the_undisturbed_layer's_highest_heavy_atom_Å": -3.1, "bonded_neighbours_Å": {"Ru100": "Cl152 2.42, 9 Ru at 2.56 to 2.73", "Mo151": "Cl156 2.38, Cl155 2.38, Cl154 2.41, Cl153 2.57, Ru96 2.42, Ru91 2.78, Ru92 2.92", "Cl152": "Ru100 2.42, Ru80 2.57"}, "bader_charges_e": {"Ru100": 0.1, "Mo151": 1.4, "Cl152": -0.55}, "moments_muB": {"cell": 0.66, "Ru100": 0.01, "Mo151": 1.07, "Cl152": 0.0}, "work_function_eV": 3.84, "dipole_e_Å": 1.11}, {"state": "the products on the surface", "energy_eV": -6.7, "lengths_Å": {"Mo151–Cl152": 4.01, "Cl152–Ru100": 2.49}, "height_of_its_Mo_above_the_undisturbed_layer's_highest_heavy_atom_Å": -3.3, "bonded_neighbours_Å": {"Ru100": "Cl152 2.49, 9 Ru at 2.56 to 2.75", "Mo151": "Ru96 2.20, Ru92 2.64, Ru91 2.83, Ru97 3.30, Cl155 2.39, Cl154 2.39, Cl153 2.45", "Cl152": "Ru79 2.45, Ru100 2.49, Ru80 2.58"}, "bader_charges_e": {"Ru100": 0.1, "Mo151": 1.27, "Cl152": -0.52}, "moments_muB": {"cell": -0.05, "Ru100": 0.0, "Mo151": 0.39, "Cl152": 0.0}, "work_function_eV": 3.69, "dipole_e_Å": 1.24}], "positions_Å": {"the reaction's top": "Ru76 -8.09 12.40 12.31; Ru80 -5.37 12.43 12.31; Ru91 -5.34 7.76 12.41; Ru92 -8.13 7.76 12.41; Ru96 -6.73 10.15 12.25; Ru97 -9.43 10.13 12.30; Ru100 -4.01 10.14 12.29; Mo151 -6.60 9.16 14.46; Cl152 -4.44 11.25 14.40; Cl153 -8.47 10.92 14.45; Cl154 -4.98 7.39 14.77; Cl155 -6.39 9.84 16.74; Cl156 -8.32 7.57 14.83"}, "notes_on_the_results": {"doubts": ["Bonds that the equation doesn't show have changed in the products on the surface (Mo151–Cl156 parted), and its energy includes that."]}}], "not_searched": ["No further reaction was searched, since in the learned potential the precursor reacts freely with the face itself."], "note_on_the_rates": "The bound precursor hardly leaves at these temperatures, so its metal is taken up however slowly it then reacts.", "rates": {"celsius": [250, 400, 550], "gas_pressure_Pa": 10, "log10_collisions_with_a_site_per_second": [4.1, 4.1, 4.0], "the_whole_molecule": {"vibrations": "estimated", "entropy_of_adsorption_J_per_mol_K_at_400_C_and_1_bar": -206, "desorption": {"log10_prefactor_per_second_at_400_C": 18.6, "arrhenius_activation_energy_eV_at_400_C": {"r²SCAN+rVV10": 6.16, "rev-vdW-DF2": 5.37, "optB88-vdW": 5.32}, "log10_rate_constant_per_second": {"r²SCAN+rVV10": [-40.8, -27.5, -19.1], "rev-vdW-DF2": [-33.1, -21.6, -14.3], "optB88-vdW": [-32.7, -21.2, -14.0], "spread": [8.1, 6.3, 5.1]}}, "log10_share_of_sites_taken_if_it_did_not_react": {"r²SCAN+rVV10": [0.0, 0.0, 0.0], "rev-vdW-DF2": [0.0, 0.0, 0.0], "optB88-vdW": [0.0, 0.0, 0.0], "spread": [0.0, 0.0, 0.0]}}, "reactions": [{"equation": "MoCl₅ → MoCl₄* + Cl*, where the product has changes beyond this equation (1 more Cl parted from the Mo)", "note": "By r²SCAN+rVV10 at 400 °C its product mostly falls back, so its rate rests on the assumed further step, and would be higher if that is quicker, as when its parts move apart on the metal or one of them desorbs.", "vibrations": "from the clean face and estimated", "over_its_transition_state_from_the_bound_molecule": {"log10_prefactor_per_second_at_400_C": 13.2, "arrhenius_activation_energy_eV_at_400_C": {"r²SCAN+rVV10": 0.24, "rev-vdW-DF2": 0.22, "optB88-vdW": 0.18}, "log10_rate_constant_per_second": {"r²SCAN+rVV10": [10.9, 11.4, 11.7], "rev-vdW-DF2": [11.1, 11.5, 11.8], "optB88-vdW": [11.4, 11.8, 12.1], "spread": [0.5, 0.4, 0.4]}}, "log10_reverse_rate_constant_per_second": {"r²SCAN+rVV10": [6.4, 7.8, 8.7], "rev-vdW-DF2": [6.2, 7.6, 8.5], "optB88-vdW": [6.7, 8.0, 8.9], "spread": [0.5, 0.4, 0.4]}, "log10_rate_of_first_reaching_its_product_per_site_per_second": {"r²SCAN+rVV10": [4.1, 4.1, 4.0], "rev-vdW-DF2": [4.1, 4.1, 4.0], "optB88-vdW": [4.1, 4.1, 4.0], "spread": [0.0, 0.0, 0.0]}, "log10_rate_per_site_per_second": {"r²SCAN+rVV10": [4.0, 3.5, 3.0], "rev-vdW-DF2": [4.1, 3.7, 3.3], "optB88-vdW": [4.0, 3.6, 3.2], "spread": [0.1, 0.2, 0.3]}}]}}, "run_times": ["annealing of the layer with the learned potential PET-MAD and D3(BJ), 2 runs (150 to 175 atoms): 318 to 450 s each on 16 vCPUs (AMD EPYC, Intel Xeon).", "search for the precursor's poses on the layer with the learned potential PET-MAD and D3(BJ), 2 runs (156 to 181 atoms): 766 to 785 s each on 16 vCPUs (AMD EPYC).", "search for the precursor's reaction in the layer with the learned potential PET-MAD and D3(BJ), 2 runs (156 to 181 atoms): 2,459 to 3,478 s each on 16 vCPUs (AMD EPYC).", "r²SCAN+rVV10 relaxation of a molecule in the DFT code, with the learned potential PET-MAD choosing the steps (6 atoms): 104 s on 8 vCPUs (AMD EPYC).", "r²SCAN+rVV10 single point of a molecule in the DFT code, with a search for lower electronic states (6 atoms): 59 s on 8 vCPUs (AMD EPYC).", "r²SCAN+rVV10 relaxation, with the learned potential PET-MAD choosing the steps, 7 runs (156 to 181 atoms): 583 to 3,451 s each on 32 vCPUs (AMD EPYC, Intel Xeon).", "anneals by molecular dynamics, and relaxations with a learned potential, and not DFT, 4 runs (156 to 181 atoms): 76 to 217 s each on one shared H100.", "r²SCAN+rVV10 relaxation, with the learned potential PET-MAD choosing the steps, 5 runs (150 to 175 atoms): 123 to 1,517 s each on 16 vCPUs (AMD EPYC, Intel Xeon).", "r²SCAN+rVV10 single point, with a search for lower electronic states, 2 runs (150 to 175 atoms): 2,673 to 4,153 s each on 16 vCPUs (AMD EPYC, Intel Xeon).", "r²SCAN+rVV10 single point, with a search for lower electronic states, 6 runs (156 to 181 atoms): 712 to 2,179 s each on 32 vCPUs (AMD EPYC, Intel Xeon).", "r²SCAN+rVV10 search for a saddle in the DFT code, with the learned potential PET-MAD choosing the steps, 4 runs (156 to 181 atoms): 1,551 to 3,253 s each on 32 vCPUs (AMD EPYC, Intel Xeon).", "rev-vdW-DF2 single point, with a search for lower electronic states, 2 runs (150 to 175 atoms): 602 to 2,879 s each on 16 vCPUs (AMD EPYC, Intel Xeon).", "optB88-vdW single point, with a search for lower electronic states, 2 runs (150 to 175 atoms): 636 to 1,049 s each on 16 vCPUs (AMD EPYC, Intel Xeon).", "rev-vdW-DF2 single point of a molecule in the DFT code, with a search for lower electronic states (6 atoms): 35 s on 8 vCPUs (AMD EPYC).", "optB88-vdW single point of a molecule in the DFT code, with a search for lower electronic states (6 atoms): 36 s on 8 vCPUs (AMD EPYC).", "rev-vdW-DF2 single point, with a search for lower electronic states, 6 runs (156 to 181 atoms): 242 to 920 s each on 32 vCPUs (AMD EPYC, Intel Xeon).", "optB88-vdW single point, with a search for lower electronic states, 6 runs (156 to 181 atoms): 358 to 1,130 s each on 32 vCPUs (AMD EPYC, Intel Xeon)."]}